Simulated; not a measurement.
{"formula": "Sc4Ru3Rh", "space_group": "I4/mmm", "property": "orbital make-up of the electronic states", "method": {"name": "r²SCAN, with Löwdin's projections of the states", "program": "our DFT code", "known_error": "In our tests on 61 crystals, our DFT code and VASP agreed within 0.05 eV on a centre and 1 point on a share nine times in ten, but another choice of orbitals often changes a share by 10 to 60% of itself, and typically moves a centre by 0.1 eV, or by 0.3 for an early metal's d and 0.7 for a metal's p."}, "notes": ["Our DFT code projects the states on free atoms' orbitals, made orthogonal by Löwdin's method, and our own script averages over energy, so counts and shares are approximate.", "A shell's centre is the mean energy of the middle 80% of its filled states, over all its element's atoms, and its marks are the means around their 10% and 90% points. Its count includes its share of the bonds, so a formally empty shell has one too.", "Energies are from the Fermi level, and states are counted down to −12 eV, or −17 for Sc 3d. A shell may have gaps between its marks, so its centre is a mean and needn't be a level. Weight in a distant band can pull a mark far out, and the centre too.", "Densities of states are of both spins, and are converged to about 5%, except beside narrow peaks and in dips. Those at the Fermi level are averaged over about 0.1 eV, so beside a steep edge they take in its tail.", "The rest of the states lies in shells that aren't named, such as most elements' outer s, or in no orbital, as between the atoms. Most metals' empty p shells aren't projected on, so their neighbours' counts and shares take in part of that weight.", "The d shell of Sc is wide enough to take in part of the neighbours' states, so its weight in the filled states and at the Fermi level can be too high."], "values": {"filled_shells": {"Sc 3d": {"electrons_per_atom": 1.8, "centre_eV": -1.93, "lower_mark_eV": -3.4, "upper_mark_eV": -0.5}, "Ru 4d": {"electrons_per_atom": 7.6, "centre_eV": -1.69, "lower_mark_eV": -3.1, "upper_mark_eV": -0.6}, "Rh 4d": {"electrons_per_atom": 8.4, "centre_eV": -2.44, "lower_mark_eV": -3.4, "upper_mark_eV": -1.0}}, "states_at_the_fermi_level_per_eV_per_atom": 0.54, "mean_states_per_eV_per_atom_in_ranges_from_the_fermi_level": {"−1.5 to 0 eV": 1.36, "−0.3 to 0 eV": 0.65, "0 to 0.3 eV": 0.51, "0 to 1.5 eV": 0.31}, "shares_at_the_fermi_level_percent": {"Sc 3d": 39, "Ru 4d": 30, "Rh 4d": 5, "the rest": 26}, "states_at_the_fermi_level_per_eV_per_atom_of_its_element": {"Sc 3d": 0.41, "Ru 4d": 0.44, "Rh 4d": 0.2}}, "structure": {"cell": {"a": 4.518, "c": 12.788}, "sites": [["Sc", "8g", 0, 0.5, 0.1264], ["Ru", "2a", 0, 0, 0], ["Ru", "4e", 0, 0, 0.2498], ["Rh", "2b", 0, 0, 0.5]], "relaxed_in": "r²SCAN", "starting_structure": "a calculated one from the Alexandria database"}, "ground_state": {"method": "r²SCAN", "program": "our DFT code", "energy_above_hull_meV_per_atom": 0, "magnetic_order": "none"}, "notes_on_the_results": {"notes": ["Within 1.5 eV of the Fermi level the density of states, per eV and atom and averaged over about 0.1 eV, is highest (1.98) at −1.05 eV. Within 1.5 eV of the Fermi level it is lowest (0.15) at +1.00 eV."]}, "run_times": {"this_property": ["Our DFT code, r²SCAN single point with density of states (8 atoms, 8×8×8 k-mesh, 16×16×16 k-mesh for the density of states): 19 s on 16 vCPUs (AMD EPYC)."]}}